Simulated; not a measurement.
{"material": "amorphous HfTiO₄ on GaP", "family": "amorphous insulators on silicon, germanium and other cubic channels", "design": {"channel": "GaP", "host": "Ti", "guest": "Hf", "share": 0.5, "nitrogen": 0}, "what": "one periodic stack of amorphous HfTiO₄ and GaP(001), with two interfaces", "formula": "Ga48Hf20Ti20O92P40", "method": "A stack is periodic, with two abrupt interfaces on GaP(001), and has no native oxide, interlayer, hydrogen or fixed charge. Both of the channel's faces end in Ga. The insulator has just enough extra anions to take the electrons of the faces' cut bonds. The insulator was melted and quenched between the faces by the learned potential PET-MAD, with every mass set to 25 u, under restraints that keep the channel whole, its back bonds free of anions, the anions apart and the film unpolarised. Then r²SCAN relaxed it for up to about eight steps at one k-point, with the channel's inner planes held, and lined up the two sides by the potentials at their atoms. The insulator's edges are medians over 6 cells of the glass alone, which PET-MAD quenched and r²SCAN relaxed. They are from PBE0 with 1/ε∞ of exact exchange, in one snapshot of PET-MAD's zero-point and 300 K vibrations. The channel's edges are HSE06's at r²SCAN's lattice, with the valence edge raised as spin–orbit coupling raises r²SCAN's. The code is our DFT code, but for the channel's lattice and spin–orbit shift and the glass's ε∞, which are VASP's.", "check_against_measurements": {"summary": "This method failed its check, against internal photoemission from one group on 12 channels and photoemission from seven groups on silicon. Between channels, a change in the insulator's conduction edge over the channel's valence edge was 0.68 eV off (root mean square), where 0.5 was allowed and predicting no change gives 0.70. A change of insulator was 0.69 eV off for electrons, against 0.64, and 0.87 for holes, against 0.92. Without silica, both were about twice as far off as predicting no change. Against internal photoemission, the conduction edges of insulators other than silica lay 0.5 eV too low on silicon, on average, and 0.5 eV too high on germanium. Barriers for holes were 0.7 eV too high on average, and Al₂O₃'s and HfO₂'s on silicon 0.9 to 2.3 eV too high. Nine of the alloy channels weren't compared, SiGe among them. The channel's gap, which the barrier for electrons subtracts, is unchecked, as are the density, the permittivity and the bonds.", "properties": {}}, "caveats": ["The potential feels no long-range field, and it sets where the ions near the interface end up, and so the interface's dipole. Melting eight pairs again in r²SCAN moved their mean barriers by up to 0.7 eV, and the standard errors leave that out.", "A stack has a gap if r²SCAN gives it over 0.3 eV at its one k-point. The others are averaged in, and the mean is unsound if they are the majority.", "By our own rule, a cell is partly crystallised if its cations' strongest Bragg peak is over half a perfect crystal's. Glassy ones have 0.15 to 0.4 of it, and some lie between.", "The hybrid's gaps of these glasses can miss those of real films by about 2 eV either way. Silica's is 9.9 eV against a measured 8.9 (Afanas'ev and Stesmans, 2000)."], "this_stack": {"electron_barrier_ev": 0.339, "hole_barrier_ev": 2.552, "r2scan_gap_at_one_k_point_ev": 1.682}, "mean_of_all_stacks": {"electron_barrier_ev": 0.524, "hole_barrier_ev": 2.368, "percent_with_a_gap": 100.0}, "partly_crystallised": false, "strongest_bragg_peak_of_the_cations": 0.271, "mean_atom_of_the_channel_faces": {"bonds_to_insulator_anions": 2.125, "bonds_to_insulator_cations": 0.062, "bonds_along_the_face": 0.0, "share_with_under_four_bonds": 0.0}, "largest_force_left_ev_angstrom": 0.845, "quench_ps": 14.1, "structure_from_learned_potential": {"lattice_angstrom": [[10.9, 0.0, 0.0], [0.0, 10.9, 0.0], [0.0, 0.0, 31.247]], "sites_fractional": [["Ga", 0.9826, 0.9603, 0.4466], ["Ga", 0.267, 0.2514, 0.4349], ["Ga", 0.0015, 0.4645, 0.4298], ["Ga", 0.2582, 0.7633, 0.4376], ["Ga", 0.4735, 0.9642, 0.4354], ["Ga", 0.761, 0.2556, 0.4328], ["Ga", 0.4619, 0.4991, 0.4454], ["Ga", 0.7538, 0.7507, 0.4372], ["P", 0.1356, 0.3607, 0.388], ["P", 0.3799, 0.1177, 0.3922], ["P", 0.1216, 0.8777, 0.3953], ["P", 0.3694, 0.6244, 0.3937], ["P", 0.6137, 0.3802, 0.3993], ["P", 0.8779, 0.11, 0.3967], ["P", 0.627, 0.8706, 0.3923], ["P", 0.881, 0.6193, 0.3955], ["Ga", 0.9966, 0.24, 0.3492], ["Ga", 0.2464, 0.002, 0.3498], ["Ga", 0.0005, 0.7492, 0.3507], ["Ga", 0.251, 0.5007, 0.348], ["Ga", 0.5016, 0.2501, 0.3506], ["Ga", 0.7482, 0.9984, 0.3497], ["Ga", 0.5007, 0.7468, 0.3497], ["Ga", 0.7466, 0.4993, 0.3519], ["P", 0.125, 0.125, 0.3052], ["P", 0.375, 0.375, 0.3052], ["P", 0.125, 0.625, 0.3052], ["P", 0.375, 0.875, 0.3052], ["P", 0.625, 0.125, 0.3052], ["P", 0.875, 0.375, 0.3052], ["P", 0.625, 0.625, 0.3052], ["P", 0.875, 0.875, 0.3052], ["Ga", 0.0, 0.0, 0.2616], ["Ga", 0.25, 0.25, 0.2616], ["Ga", 0.0, 0.5, 0.2616], ["Ga", 0.25, 0.75, 0.2616], ["Ga", 0.5, 0.0, 0.2616], ["Ga", 0.75, 0.25, 0.2616], ["Ga", 0.5, 0.5, 0.2616], ["Ga", 0.75, 0.75, 0.2616], ["P", 0.125, 0.375, 0.218], ["P", 0.375, 0.125, 0.218], ["P", 0.125, 0.875, 0.218], ["P", 0.375, 0.625, 0.218], ["P", 0.625, 0.375, 0.218], ["P", 0.875, 0.125, 0.218], ["P", 0.625, 0.875, 0.218], ["P", 0.875, 0.625, 0.218], ["Ga", 0.0, 0.25, 0.1744], ["Ga", 0.25, 0.0, 0.1744], ["Ga", 0.0, 0.75, 0.1744], ["Ga", 0.25, 0.5, 0.1744], ["Ga", 0.5, 0.25, 0.1744], ["Ga", 0.75, 0.0, 0.1744], ["Ga", 0.5, 0.75, 0.1744], ["Ga", 0.75, 0.5, 0.1744], ["P", 0.125, 0.125, 0.1308], ["P", 0.375, 0.375, 0.1308], ["P", 0.125, 0.625, 0.1308], ["P", 0.375, 0.875, 0.1308], ["P", 0.625, 0.125, 0.1308], ["P", 0.875, 0.375, 0.1308], ["P", 0.625, 0.625, 0.1308], ["P", 0.875, 0.875, 0.1308], ["Ga", 0.9998, 0.9986, 0.0852], ["Ga", 0.2419, 0.2601, 0.0884], ["Ga", 0.9985, 0.5038, 0.0841], ["Ga", 0.2436, 0.7542, 0.086], ["Ga", 0.497, 0.002, 0.089], ["Ga", 0.7515, 0.2532, 0.0868], ["Ga", 0.5004, 0.5014, 0.0886], ["Ga", 0.7566, 0.7505, 0.0864], ["P", 0.1329, 0.3879, 0.038], ["P", 0.3698, 0.1328, 0.0512], ["P", 0.1265, 0.881, 0.0389], ["P", 0.3736, 0.6249, 0.0452], ["P", 0.6334, 0.3875, 0.0453], ["P", 0.8738, 0.1288, 0.0401], ["P", 0.6323, 0.8868, 0.045], ["P", 0.8824, 0.6364, 0.0388], ["Ga", 0.0235, 0.2371, 0.0012], ["Ga", 0.2498, 0.0282, 0.0016], ["Ga", 0.0009, 0.7695, 0.9884], ["Ga", 0.3013, 0.4823, 0.9929], ["Ga", 0.4928, 0.2626, 0.0112], ["Ga", 0.7185, 0.0369, 0.9981], ["Ga", 0.5156, 0.746, 0.0101], ["Ga", 0.7332, 0.5291, 0.9985], ["O", 0.8975, 0.5203, 0.5281], ["Hf", 0.0867, 0.1446, 0.9097], ["O", 0.6913, 0.4185, 0.6271], ["O", 0.542, 0.2439, 0.6395], ["O", 0.4829, 0.2157, 0.9027], ["O", 0.9064, 0.9608, 0.6799], ["O", 0.8773, 0.3677, 0.4528], ["Ti", 0.1564, 0.4574, 0.7634], ["O", 0.8686, 0.8422, 0.469], ["O", 0.2762, 0.5716, 0.7236], ["O", 0.4568, 0.807, 0.5696], ["O", 0.9755, 0.2758, 0.9443], ["O", 0.1644, 0.8859, 0.8191], ["O", 0.4779, 0.9737, 0.8734], ["O", 0.302, 0.6198, 0.635], ["O", 0.7574, 0.2137, 0.4915], ["Ti", 0.9405, 0.4293, 0.9204], ["Ti", 0.8972, 0.3466, 0.5136], ["O", 0.2639, 0.0589, 0.7665], ["Hf", 0.777, 0.5518, 0.5786], ["O", 0.3538, 0.3709, 0.4665], ["Hf", 0.1058, 0.8484, 0.8858], ["Ti", 0.6761, 0.2646, 0.5974], ["O", 0.3266, 0.5715, 0.9392], ["O", 0.975, 0.9848, 0.9139], ["O", 0.4098, 0.8686, 0.8094], ["O", 0.1475, 0.6838, 0.4735], ["Hf", 0.3048, 0.01, 0.8287], ["O", 0.9862, 0.1684, 0.8557], ["Hf", 0.1429, 0.1192, 0.5282], ["O", 0.0836, 0.4568, 0.6547], ["O", 0.1327, 0.9545, 0.7034], ["O", 0.6344, 0.6571, 0.6378], ["O", 0.5695, 0.705, 0.7188], ["Ti", 0.9653, 0.303, 0.8252], ["Hf", 0.9523, 0.5685, 0.6814], ["O", 0.704, 0.9923, 0.9395], ["O", 0.8493, 0.722, 0.6977], ["Ti", 0.803, 0.4749, 0.762], ["O", 0.1282, 0.1223, 0.9755], ["O", 0.104, 0.7721, 0.9427], ["O", 0.0066, 0.5018, 0.7428], ["Hf", 0.5635, 0.703, 0.5281], ["O", 0.5013, 0.962, 0.7249], ["O", 0.7503, 0.7263, 0.551], ["O", 0.4283, 0.6602, 0.7854], ["Hf", 0.2435, 0.7364, 0.7931], ["O", 0.5242, 0.6987, 0.8786], ["O", 0.8126, 0.6139, 0.7942], ["Ti", 0.3624, 0.2874, 0.8721], ["O", 0.6373, 0.6834, 0.4711], ["O", 0.4547, 0.7955, 0.9567], ["O", 0.2863, 0.0442, 0.5701], ["O", 0.3251, 0.8414, 0.66], ["Hf", 0.2272, 0.5458, 0.8806], ["O", 0.7754, 0.3553, 0.5585], ["Hf", 0.3827, 0.1995, 0.5969], ["O", 0.378, 0.8529, 0.4634], ["O", 0.9455, 0.97, 0.5885], ["Ti", 0.909, 0.0605, 0.6353], ["O", 0.2601, 0.2562, 0.6379], ["Ti", 0.5533, 0.8391, 0.8496], ["Ti", 0.6884, 0.7584, 0.6779], ["Hf", 0.6454, 0.3665, 0.6882], ["O", 0.5925, 0.1471, 0.984], ["O", 0.56, 0.1883, 0.56], ["O", 0.9092, 0.412, 0.8642], ["Ti", 0.4782, 0.6533, 0.9321], ["O", 0.5455, 0.0572, 0.4771], ["O", 0.5966, 0.6161, 0.9758], ["Ti", 0.3097, 0.2261, 0.7564], ["O", 0.0823, 0.5133, 0.9173], ["O", 0.3245, 0.8158, 0.7368], ["O", 0.4103, 0.4113, 0.5851], ["O", 0.4124, 0.0415, 0.6395], ["Hf", 0.4723, 0.5515, 0.6231], ["O", 0.9375, 0.7962, 0.8644], ["Hf", 0.1221, 0.6617, 0.6029], ["O", 0.0223, 0.9837, 0.5046], ["Ti", 0.6495, 0.1028, 0.5159], ["O", 0.4383, 0.5636, 0.5018], ["O", 0.1768, 0.2999, 0.7242], ["O", 0.2113, 0.2763, 0.8955], ["O", 0.0841, 0.7126, 0.6653], ["O", 0.1826, 0.5462, 0.5534], ["O", 0.9173, 0.5937, 0.6178], ["Hf", 0.5767, 0.0762, 0.6762], ["O", 0.3753, 0.449, 0.8642], ["Hf", 0.512, 0.0598, 0.9309], ["O", 0.396, 0.3562, 0.9776], ["O", 0.0058, 0.2413, 0.5359], ["Hf", 0.3126, 0.987, 0.7042], ["O", 0.8435, 0.3322, 0.785], ["O", 0.7554, 0.1413, 0.6243], ["O", 0.3543, 0.1927, 0.8221], ["Hf", 0.8236, 0.7876, 0.812], ["O", 0.6377, 0.8244, 0.7942], ["O", 0.1152, 0.339, 0.8027], ["Ti", 0.2405, 0.7139, 0.6923], ["O", 0.4879, 0.471, 0.6811], ["O", 0.6306, 0.4497, 0.7507], ["O", 0.0744, 0.4461, 0.4848], ["Hf", 0.3178, 0.4339, 0.5295], ["Hf", 0.8859, 0.8684, 0.5377], ["O", 0.1831, 0.5641, 0.8108], ["O", 0.3977, 0.1701, 0.713], ["Ti", 0.998, 0.86, 0.7172], ["Ti", 0.0643, 0.5983, 0.5117], ["O", 0.3641, 0.0218, 0.9599], ["O", 0.2053, 0.0148, 0.8853], ["O", 0.6603, 0.915, 0.6632], ["O", 0.2397, 0.721, 0.8676], ["O", 0.8533, 0.8054, 0.9598], ["Ti", 0.8324, 0.8958, 0.9136], ["O", 0.7342, 0.9753, 0.5349], ["O", 0.9139, 0.8778, 0.768], ["O", 0.0118, 0.1884, 0.6488], ["O", 0.0114, 0.7223, 0.5515], ["O", 0.2714, 0.2621, 0.5449], ["Ti", 0.3421, 0.8955, 0.5997], ["Ti", 0.1268, 0.3, 0.666], ["O", 0.668, 0.1993, 0.7092], ["O", 0.3571, 0.3893, 0.7695], ["O", 0.815, 0.4861, 0.9504], ["O", 0.8101, 0.4573, 0.7001], ["O", 0.1866, 0.1472, 0.4705], ["O", 0.5867, 0.5629, 0.5671], ["Ti", 0.5019, 0.8162, 0.7562], ["Hf", 0.4548, 0.5243, 0.7454], ["O", 0.7181, 0.8629, 0.8659], ["O", 0.2028, 0.8153, 0.5891], ["O", 0.1149, 0.739, 0.7431]]}, "structure_after_r2scan": {"lattice_angstrom": [[10.9, 0.0, 0.0], [0.0, 10.9, 0.0], [0.0, 0.0, 31.247]], "sites_fractional": [["Ga", 0.9681, 0.9581, 0.444], ["Ga", 0.2695, 0.2484, 0.4335], ["Ga", 0.0107, 0.4625, 0.4306], ["Ga", 0.2552, 0.7686, 0.4374], ["Ga", 0.4691, 0.964, 0.433], ["Ga", 0.763, 0.2638, 0.4316], ["Ga", 0.4819, 0.5223, 0.4459], ["Ga", 0.7396, 0.7338, 0.4358], ["P", 0.1366, 0.3577, 0.3868], ["P", 0.3775, 0.1154, 0.3897], ["P", 0.118, 0.881, 0.3948], ["P", 0.3647, 0.6257, 0.3939], ["P", 0.6138, 0.3836, 0.3984], ["P", 0.8726, 0.1116, 0.3962], ["P", 0.624, 0.867, 0.3923], ["P", 0.8825, 0.6146, 0.3961], ["Ga", 0.995, 0.2391, 0.3488], ["Ga", 0.2435, 0.0002, 0.3485], ["Ga", 0.9998, 0.7483, 0.3507], ["Ga", 0.2505, 0.4999, 0.3478], ["Ga", 0.5019, 0.2505, 0.3502], ["Ga", 0.7459, 0.9965, 0.3494], ["Ga", 0.4962, 0.7453, 0.3493], ["Ga", 0.7477, 0.4978, 0.3511], ["P", 0.125, 0.125, 0.3052], ["P", 0.375, 0.375, 0.3052], ["P", 0.125, 0.625, 0.3052], ["P", 0.375, 0.875, 0.3052], ["P", 0.625, 0.125, 0.3052], ["P", 0.875, 0.375, 0.3052], ["P", 0.625, 0.625, 0.3052], ["P", 0.875, 0.875, 0.3052], ["Ga", 0.0, 0.0, 0.2616], ["Ga", 0.25, 0.25, 0.2616], ["Ga", 0.0, 0.5, 0.2616], ["Ga", 0.25, 0.75, 0.2616], ["Ga", 0.5, 0.0, 0.2616], ["Ga", 0.75, 0.25, 0.2616], ["Ga", 0.5, 0.5, 0.2616], ["Ga", 0.75, 0.75, 0.2616], ["P", 0.125, 0.375, 0.218], ["P", 0.375, 0.125, 0.218], ["P", 0.125, 0.875, 0.218], ["P", 0.375, 0.625, 0.218], ["P", 0.625, 0.375, 0.218], ["P", 0.875, 0.125, 0.218], ["P", 0.625, 0.875, 0.218], ["P", 0.875, 0.625, 0.218], ["Ga", 0.0, 0.25, 0.1744], ["Ga", 0.25, 0.0, 0.1744], ["Ga", 0.0, 0.75, 0.1744], ["Ga", 0.25, 0.5, 0.1744], ["Ga", 0.5, 0.25, 0.1744], ["Ga", 0.75, 0.0, 0.1744], ["Ga", 0.5, 0.75, 0.1744], ["Ga", 0.75, 0.5, 0.1744], ["P", 0.125, 0.125, 0.1308], ["P", 0.375, 0.375, 0.1308], ["P", 0.125, 0.625, 0.1308], ["P", 0.375, 0.875, 0.1308], ["P", 0.625, 0.125, 0.1308], ["P", 0.875, 0.375, 0.1308], ["P", 0.625, 0.625, 0.1308], ["P", 0.875, 0.875, 0.1308], ["Ga", 0.9982, 0.9978, 0.0859], ["Ga", 0.2426, 0.2585, 0.0888], ["Ga", 0.9991, 0.5009, 0.085], ["Ga", 0.2462, 0.7505, 0.0852], ["Ga", 0.4973, 0.0009, 0.0886], ["Ga", 0.7482, 0.2544, 0.0864], ["Ga", 0.4975, 0.5025, 0.0858], ["Ga", 0.7554, 0.7498, 0.0865], ["P", 0.1299, 0.3817, 0.0397], ["P", 0.3692, 0.1317, 0.0507], ["P", 0.1208, 0.8758, 0.0401], ["P", 0.3668, 0.6218, 0.0398], ["P", 0.6287, 0.3826, 0.0419], ["P", 0.8683, 0.1248, 0.0407], ["P", 0.6293, 0.8815, 0.0438], ["P", 0.8803, 0.6315, 0.0399], ["Ga", 0.0216, 0.2292, 0.0034], ["Ga", 0.2446, 0.0209, 0.0047], ["Ga", 0.9971, 0.7594, 0.9899], ["Ga", 0.2765, 0.4762, 0.9859], ["Ga", 0.4829, 0.2604, 0.0063], ["Ga", 0.7129, 0.0347, 0.9977], ["Ga", 0.5161, 0.7411, 0.0059], ["Ga", 0.7377, 0.5237, 0.997], ["O", 0.8967, 0.5217, 0.5242], ["Hf", 0.0831, 0.1283, 0.9115], ["O", 0.6753, 0.441, 0.627], ["O", 0.5077, 0.2898, 0.6296], ["O", 0.4654, 0.1808, 0.9041], ["O", 0.8931, 0.8939, 0.6746], ["O", 0.8874, 0.3672, 0.4543], ["Ti", 0.166, 0.4359, 0.7595], ["O", 0.8519, 0.8372, 0.4652], ["O", 0.276, 0.5423, 0.7227], ["O", 0.4399, 0.8213, 0.5616], ["O", 0.9718, 0.2646, 0.9459], ["O", 0.1702, 0.8606, 0.8225], ["O", 0.4675, 0.9504, 0.8725], ["O", 0.3478, 0.608, 0.6374], ["O", 0.7417, 0.2267, 0.4904], ["Ti", 0.9716, 0.4244, 0.9281], ["Ti", 0.8715, 0.3484, 0.515], ["O", 0.2556, 0.0284, 0.7695], ["Hf", 0.7712, 0.5732, 0.5788], ["O", 0.3551, 0.3718, 0.4633], ["Hf", 0.1019, 0.8283, 0.8868], ["Ti", 0.653, 0.2779, 0.5942], ["O", 0.3381, 0.5691, 0.9337], ["O", 0.9713, 0.9731, 0.9142], ["O", 0.4064, 0.8428, 0.8068], ["O", 0.1303, 0.7129, 0.4737], ["Hf", 0.3072, 0.9849, 0.8316], ["O", 0.976, 0.173, 0.8603], ["Hf", 0.1242, 0.1228, 0.523], ["O", 0.0604, 0.3969, 0.6551], ["O", 0.1122, 0.9337, 0.7063], ["O", 0.7297, 0.6988, 0.6288], ["O", 0.6145, 0.7303, 0.7109], ["Ti", 0.9897, 0.3067, 0.8298], ["Hf", 0.966, 0.5386, 0.6787], ["O", 0.702, 0.9817, 0.9399], ["O", 0.878, 0.6901, 0.7045], ["Ti", 0.819, 0.47, 0.7632], ["O", 0.1264, 0.1162, 0.9766], ["O", 0.0993, 0.754, 0.9438], ["O", 0.0132, 0.485, 0.7431], ["Hf", 0.5384, 0.7024, 0.5257], ["O", 0.4919, 0.9424, 0.7206], ["O", 0.7285, 0.725, 0.5402], ["O", 0.4463, 0.6392, 0.7777], ["Hf", 0.2448, 0.7116, 0.7932], ["O", 0.524, 0.6738, 0.8723], ["O", 0.8172, 0.6055, 0.7959], ["Ti", 0.3569, 0.2622, 0.8718], ["O", 0.6132, 0.6509, 0.4654], ["O", 0.4813, 0.7966, 0.9491], ["O", 0.2701, 0.0475, 0.5611], ["O", 0.3184, 0.8455, 0.6555], ["Hf", 0.2187, 0.5074, 0.8825], ["O", 0.7495, 0.3784, 0.5573], ["Hf", 0.3595, 0.2059, 0.5877], ["O", 0.3849, 0.8474, 0.4632], ["O", 0.8872, 0.9643, 0.5884], ["Ti", 0.8523, 0.0273, 0.6394], ["O", 0.2289, 0.2152, 0.6312], ["Ti", 0.5483, 0.8209, 0.8467], ["Ti", 0.7471, 0.7847, 0.6749], ["Hf", 0.6561, 0.3672, 0.6889], ["O", 0.5796, 0.1338, 0.9821], ["O", 0.5448, 0.1969, 0.5552], ["O", 0.9981, 0.4359, 0.8692], ["Ti", 0.4877, 0.6436, 0.9279], ["O", 0.5245, 0.0823, 0.4703], ["O", 0.6002, 0.6056, 0.9731], ["Ti", 0.2869, 0.1947, 0.7563], ["O", 0.1255, 0.4804, 0.9419], ["O", 0.3252, 0.7802, 0.7325], ["O", 0.3768, 0.4066, 0.5753], ["O", 0.4291, 0.0467, 0.6229], ["Hf", 0.4781, 0.4893, 0.619], ["O", 0.9329, 0.7841, 0.8658], ["Hf", 0.0911, 0.6841, 0.5968], ["O", 0.9942, 0.9898, 0.5028], ["Ti", 0.6269, 0.114, 0.5108], ["O", 0.4173, 0.57, 0.502], ["O", 0.1634, 0.2656, 0.7217], ["O", 0.2007, 0.2684, 0.8926], ["O", 0.1122, 0.668, 0.6634], ["O", 0.1652, 0.5743, 0.5526], ["O", 0.9309, 0.5782, 0.6151], ["Hf", 0.5447, 0.0651, 0.6752], ["O", 0.3716, 0.425, 0.8638], ["Hf", 0.5025, 0.0248, 0.9332], ["O", 0.379, 0.3498, 0.9739], ["O", 0.986, 0.2473, 0.5338], ["Hf", 0.2895, 0.9541, 0.7085], ["O", 0.8553, 0.3427, 0.7957], ["O", 0.734, 0.1677, 0.6227], ["O", 0.3478, 0.1674, 0.8222], ["Hf", 0.8185, 0.7783, 0.8144], ["O", 0.6362, 0.8128, 0.7931], ["O", 0.1284, 0.3028, 0.7984], ["Ti", 0.2737, 0.6799, 0.6814], ["O", 0.4998, 0.4697, 0.686], ["O", 0.6434, 0.4381, 0.7516], ["O", 0.1103, 0.4688, 0.4822], ["Hf", 0.2801, 0.4397, 0.5182], ["Hf", 0.8529, 0.8761, 0.5322], ["O", 0.1989, 0.5308, 0.8071], ["O", 0.3645, 0.1334, 0.7083], ["Ti", 0.9936, 0.8262, 0.7255], ["Ti", 0.0501, 0.6139, 0.5084], ["O", 0.3538, 0.9952, 0.9625], ["O", 0.2, 0.9996, 0.8864], ["O", 0.6832, 0.9525, 0.6602], ["O", 0.2136, 0.6816, 0.8666], ["O", 0.8506, 0.7926, 0.9594], ["Ti", 0.8271, 0.8844, 0.9143], ["O", 0.6991, 0.9747, 0.5257], ["O", 0.8988, 0.8758, 0.7706], ["O", 0.9726, 0.1369, 0.6555], ["O", 0.9796, 0.7354, 0.549], ["O", 0.2409, 0.2674, 0.5378], ["Ti", 0.3337, 0.9084, 0.594], ["Ti", 0.101, 0.2438, 0.6656], ["O", 0.6295, 0.1979, 0.7049], ["O", 0.3549, 0.3497, 0.7667], ["O", 0.8378, 0.487, 0.9513], ["O", 0.8239, 0.4337, 0.7003], ["O", 0.1713, 0.1458, 0.4654], ["O", 0.5706, 0.5802, 0.5722], ["Ti", 0.5132, 0.7918, 0.7503], ["Hf", 0.4572, 0.4852, 0.7479], ["O", 0.7111, 0.8492, 0.8665], ["O", 0.1862, 0.8311, 0.5887], ["O", 0.1001, 0.7241, 0.7538]]}, "definitions": "The barrier for holes is the channel's valence edge less the insulator's, and that for electrons is the insulator's conduction edge less the channel's. By our own rule, the glass's valence edge passes over one filled level for every 20 anions, which in oxides usually puts it 0.2 to 0.7 eV under the highest, and with nitrogen can put it further. Its conduction edge passes over up to as many empty levels that are spread over fewer than ten atoms.", "run_times": ["r²SCAN and HSE06 on the channel's crystal in our DFT code (8 atoms): 15 s on 16 vCPUs (AMD EPYC).", "melt, quench and vibrations of the glass with PET-MAD, 6 runs (102 atoms): 2,140 to 2,190 s each on 4 vCPUs (AMD EPYC).", "r²SCAN relaxation of the glass in our DFT code, 6 runs (102 atoms): 198 to 529 s each on 16 vCPUs (AMD EPYC, Intel Xeon).", "levels of the glass in our DFT code, once with HSE06 and twice with dielectric-dependent PBE0, 6 runs (102 atoms): 435 to 1,007 s each on 16 vCPUs (AMD EPYC, Intel Xeon).", "melt and quench of the insulator on the channel with PET-MAD, 10 runs (220 atoms): 542 to 1,390 s each on 16 vCPUs (AMD EPYC, Intel Xeon).", "r²SCAN relaxation of the stack in our DFT code, 10 runs (220 atoms): 219 to 603 s each on 16 vCPUs (AMD EPYC, Intel Xeon)."]}